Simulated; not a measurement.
{"formula": "KTl2VF6", "space_group": "P2_1/c", "property": "band gap", "method": {"name": "HSE06, without phonons or spin–orbit coupling, but for the values that name the coupling", "program": "dft", "known_error": "In our tests on 44 magnetic insulators of 3d metals, HSE06 missed the measured gap, mostly an edge of absorption, by 0.7 eV on average, and was usually too wide."}, "notes": ["The least direct gap is taken within one spin.", "Excitations within a partly filled d shell can absorb light far below this gap.", "That is with the moments along c, and is only an estimate, since a magnet's band edges may be other states in the two methods.", "Coordinates of k are in the reciprocal axes of the conventional cell.", "The remaining notes are on the crystal's structure and ground state.", "r²SCAN+U can choose the wrong magnetic order, or give one to a crystal that really has none."], "caution": "The crystal's structure or ground state is in some doubt; see the notes after the results.", "structure": {"cell": {"a": 6.002, "b": 6.583, "c": 10.822, "beta": 124.63}, "sites": [["K", "2a", 0, 0, 0], ["Tl", "4e", 0.2248, 0.0315, 0.7336], ["V", "2d", 0.5, 0, 0.5], ["F", "4e", 0.2186, 0.1681, 0.4955], ["F", "4e", 0.2735, 0.7324, 0.9599], ["F", "4e", 0.3194, 0.0424, 0.2872]], "relaxed_in": "r²SCAN+U (U = 1 eV on V)", "starting_structure": "a calculated one from the Alexandria database"}, "values": {"band_gap_eV": 3.54, "gap_type": "indirect", "valence_top_at": "zone-boundary point k = (0.5, 0, −1)", "conduction_bottom_at": "Γ", "least_direct_gap_eV": 3.58, "least_direct_gap_at": "zone-boundary point k = (0.5, 0, −1)", "band_gap_with_spin_orbit_eV": 3.53, "sizes_of_the_largest_moments_within_atomic_spheres_μB": {"V": 1.54}}, "ground_state": {"method": "r²SCAN+U", "program": "dft", "energy_above_hull_meV_per_atom": 0, "band_gap_eV": 1.79, "band_gap_with_spin_orbit_eV": 1.78, "magnetic_order": "ferromagnetic", "kind_of_order_is_decided_in_this_method": false}, "notes_on_the_results": {"notes": ["Both edges belong to the majority spin.", "The gap with spin–orbit coupling is HSE06's, less the 0.01 eV that the coupling takes from the gap in r²SCAN+U on this structure.", "The remaining notes are on the crystal's structure and ground state.", "The magnetic order is undecided, since the lowest states are too close to rank with confidence.", "The gap depends on the order: in r²SCAN+U and on the same k-points, another state, with opposed spins and no net moment, has a gap that is 0.06 eV wider."]}, "run_times": {"this_property": ["HSE06 single point with band energies (20 atoms, 24 k-points, bands at 4 k-points, spin-polarised): 2.0 min on 16 vCPUs (Intel Xeon)."]}}